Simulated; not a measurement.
{"formula": "Y2Ni12Si7", "space_group": "P-6", "property": "relaxed structure and formation energy", "method": {"name": "r²SCAN", "program": "dft", "known_error": "On alloys and other crystals with few anions or none in our tests, it missed measured formation enthalpies by 0.05 eV per atom and volumes by 1.5% on average. Its competing phases and elements may have used any of our builds. Put on one zero, their energies agreed within 0.13 meV per atom in nine of ten, but about one magnetic run in fifty ended in another state."}, "notes": ["A learned potential took the relaxation's first steps, and DFT finished it. No distortion of lower symmetry was looked for, except any that an order of spins or orbitals brings, so the crystal may be unstable against one.", "The hull is built from a list of measured and predicted phases of these elements, in the same method. Most of those were relaxed by a learned potential and then loosely by DFT, which in a few left the potential's cell as it was.", "In our tests the cohesive energies of 22 transition metals missed by 0.4 eV per atom on average, and a compound carries its elements' errors in proportion.", "The states at the Fermi level are averaged over about 0.1 eV.", "A label such as Y1 counts that element's sites, in the structure's order.", "The formation energy is relative to hcp Y (ferromagnetic in r²SCAN, unlike the real metal; the moments lower that metal by about 40 meV per Y atom), ferromagnetic fcc Ni and diamond Si.", "Our list of phases has no other structure of this formula, so none was compared."], "values": {"formation_energy_eV_per_atom": -0.673, "energy_above_hull_meV_per_atom": 13, "cohesive_energy_eV_per_atom": 5.28, "band_gap_eV": 0.0, "states_at_fermi_level_per_eV_per_atom": 0.41, "unenhanced_sommerfeld_coefficient_mJ_per_K2_per_mol_of_atoms": 0.97, "density_g_per_cm3": 6.78, "volume_Å3_per_atom": 12.59, "magnetic_order": "none", "dimensions_of_bonding": 3, "is_polar": false, "nearest_neighbours_Å": {"Ni–Si": 2.2, "Y–Si": 2.93}, "neighbours": {"Y1": "6 Si at 2.93 Å, 12 Ni (6 at 3.03, 3 at 3.07 and 3 at 3.17 Å) and 2 Y at 3.66 Å", "Y2": "6 Si at 2.93 Å, 9 Ni (6 at 2.96 and 3 at 3.18 Å) and 2 Y at 3.66 Å [3 more Ni at 3.64 Å]", "Ni1": "4 Si (2 at 2.29, 1 at 2.30 and 1 at 2.31 Å), 3 Ni (1 at 2.52 and 2 at 2.63 Å) and 3 Y (2 at 2.96 and 1 at 3.17 Å) [2 more Ni at 2.99 Å]", "Ni2": "4 Si (1 at 2.20, 1 at 2.25 and 2 at 2.29 Å), 7 Ni at 2.52 to 2.72 Å and 1 Y at 3.07 Å", "Ni3": "4 Si (1 at 2.32, 2 at 2.33 and 1 at 2.37 Å), 5 Ni (2 at 2.57, 1 at 2.62 and 2 at 2.63 Å) and 3 Y (2 at 3.03 and 1 at 3.18 Å)", "Ni4": "5 Si (1 at 2.32, 2 at 2.45 and 2 at 2.50 Å) and 7 Ni at 2.62 to 2.83 Å", "Si1": "9 Ni (3 at 2.20 and 6 at 2.45 Å) [tricapped trigonal prism]", "Si2": "7 Ni at 2.25 to 2.50 Å and 2 Y at 2.93 Å", "Si3": "7 Ni (4 at 2.29, 2 at 2.32 and 1 at 2.37 Å) and 2 Y at 2.93 Å"}, "shortest_distances_of_other_pairs_Å": {"Si–Si": 3.2}, "lowest_mixture_of_other_formulas": [{"formula": "YNi5Si3", "space_group": "Pnma", "share_of_atoms": 0.857, "formation_energy_eV_per_atom": -0.712, "structure_is_from": "the Materials Project"}, {"formula": "Ni2Si", "space_group": "Pnma", "share_of_atoms": 0.143, "formation_energy_eV_per_atom": -0.529, "structure_is_from": "the Materials Project"}], "energy_above_that_mixture_meV_per_atom": 13}, "structure": {"cell": {"a": 9.129, "c": 3.664}, "sites": [["Y", "1a", 0, 0, 0], ["Y", "1d", "1/3", "2/3", 0.5], ["Ni", "3j", 0.1105, 0.3886, 0], ["Ni", "3j", 0.3888, 0.2031, 0], ["Ni", "3k", 0.0396, 0.7583, 0.5], ["Ni", "3k", 0.5537, 0.1273, 0.5], ["Si", "1e", "2/3", "1/3", 0], ["Si", "3j", 0.0604, 0.6114, 0], ["Si", "3k", 0.2656, 0.0341, 0.5]], "relaxed_in": "r²SCAN", "before_relaxation": {"source": "a calculated one from the Alexandria database", "space_group": "P-6", "cell": {"a": 9.206, "c": 3.697}, "sites": [["Y", "1a", 0, 0, 0], ["Y", "1d", "1/3", "2/3", 0.5], ["Ni", "3j", 0.1108, 0.3887, 0], ["Ni", "3j", 0.3883, 0.2034, 0], ["Ni", "3k", 0.0402, 0.7584, 0.5], ["Ni", "3k", 0.5531, 0.1265, 0.5], ["Si", "1e", "2/3", "1/3", 0], ["Si", "3j", 0.0613, 0.6112, 0], ["Si", "3k", 0.2647, 0.0343, 0.5]]}}, "notes_on_the_results": {"notes": ["The relaxed crystal is itself among the listed phases, one from Alexandria.", "No lower state came from starting with parallel spins."]}, "run_times": {"relaxation_and_ground_state": ["The learned potential PET-OMat, first guess at the structure, which DFT may not use (21 atoms): 12 s on 4 vCPUs (AMD EPYC).", "r²SCAN single point, 5 runs (21 atoms): from 30 s (160 k-points, light settings) to 74 s (54 k-points, spin-polarised) on 4 vCPUs, summing to 3.9 min.", "r²SCAN relaxation (21 atoms, 160 k-points, 5 steps): 12 s on 16 vCPUs (AMD EPYC).", "r²SCAN single point with band energies (21 atoms, 275 k-points, bands at 132 k-points): 24 s on 16 vCPUs (AMD EPYC).", "Together these used 26 vCPU-minutes."]}}